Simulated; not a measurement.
{"property": "formation energy and charge levels of a defect in a 2D semiconductor or insulator", "host": "monolayer h-BN (honeycomb)", "formula": "BN", "defect": "an adatom of Cr", "symbol": "Cr_ad", "series": ["Adatoms on monolayer h-BN, with what is put in changing", "Monolayers with Cr as an adatom, with the host changing"], "method": "Plane-wave PAW DFT in our DFT code, on a free-standing monolayer that repeats only in its plane, with no symmetry and no vibrations. r²SCAN+rVV10 made 125 rough relaxations in a cell of 50 sites at one k-point, from different sites, remade bonds, random moves and net spins, and from the lowest neutral shapes among 120 relaxations in the learned potential PET-MAD and in another. r²SCAN+rVV10 relaxed the lowest few at each charge in the main cell of 162 sites at Γ, and HSE06, which has no dispersion here, relaxed the lowest few of those, and each charge's shape at the next. r²SCAN+rVV10 also tried HSE06's lowest. rev-vdW-DF2 relaxed only r²SCAN+rVV10's lowest, or failing that HSE06's. Each of these three functionals has its own lattice, which is held. Forces were brought under 0.025 eV/Å. The charges from −2 to +2 were tried. The screened hybrid is a single point on HSE06's structure. It is r²SCAN with a share of exact exchange that follows the sheet's calculated screening, from 18% at short range to 100% at long range. Spin–orbit coupling is only in the values that name it, which are single points with any moment along the normal. Each listed charge's lowest state in the main cell was tested by our DFT code's search for lower electronic states. A charged cell is corrected to a lone defect by our own form of the dielectric-slab correction (after Komsa and others, Phys. Rev. X 4, 031044), with r²SCAN+rVV10's static polarisabilities and the far atoms' potentials. The large cell has 288 sites.", "lab_check_and_known_error": "This kind missed its lab check for levels, sites and ionisation energies, and passed it for the type of doping. The levels were measured by tunnelling in Mo and W dichalcogenides on substrates, while these sheets are free, and are themselves uncertain by 0.1 to 0.35 eV. With spin–orbit shifts added, HSE06's one-electron levels missed 21 measured depths by 0.30 eV on average (14% of the gap, against a mark of 10%), mostly by being shallower, and ordered 87% of clearly different pairs rightly. Its charge transition levels missed 12 by 0.29 eV (15%), the screened hybrid's by 0.27 (14%), and both ordered only 55% rightly. HSE06 had the measured type of doping in 24 of 26 cases, and the site, shape or spin in 10 of 14, some of them measured on thicker crystals, and two hosts' ionisation energies missed by 3% on average. Before doubtful measurements were set aside those were 25 of 29, 10 of 15 and, for three hosts, 6%. No formation energy was checked against a measurement. In r²SCAN+rVV10, and mostly in Mo and W dichalcogenides, a cell about twice as large moved formation energies and levels by 0.02 eV on average (under 1% of the mean energy or gap), though a shallow carrier's can move by 0.2. In that functional VASP repeated 49 formation energies to 0.02 eV on average (0.7% of their mean size), and 99 levels to under 0.01 eV (0.3% of the gap). In 59 cases from across this kind, a search with three times the starts found an HSE06 state that was over 0.1 eV lower (4% of a typical gap) at 10 of 195 charges, by up to 0.85 eV, though at none in a Mo or W dichalcogenide.", "definitions": "A defect counts as named while its guests stay near their sites and no other atom leaves its own by most of a bond. Other defects of the same atoms, such as swaps, weren't searched in full. Charge transition levels are thermodynamic, between the lowest shapes and spins found at each charge, and include the weakly screened energy of charging a sheet in vacuum. Of the band gaps, only the screened hybrid's and G₀W₀'s have that energy too, so a level just beyond another method's edge (a negative depth) can be inside a free sheet's gap. The screened hybrid's depths can be a few tenths of an eV too large, as its gap is mostly wider than G₀W₀'s and lacks spin–orbit coupling. A substrate or a dielectric would narrow the gap, and make donors and acceptors shallower. A carrier spreads over the cell if its mean weight on the outer half of the atoms is over 60% of that on all. A charge that is only such a carrier isn't counted, and a method that doesn't hold a charge has no value for its levels. A defect that is positive at mid-gap acts as a donor, and one that is negative as an acceptor, while a neutral one may still be a deep trap. There two charges are given where a level lies within 0.1 eV, and a neutral defect's spread carrier counts as given up. The screening length is 2π times the in-plane polarisability. One-electron levels are Kohn–Sham eigenvalues above that method's valence band, aligned by the far atoms with no charge correction. They're among the ten bands on either side of the last filled one, less those that spread over the cell. Without spin or spin–orbit coupling each holds two electrons. HSE06's solid reservoirs have r²SCAN+rVV10's cells, which are scaled to its own minimum unless they hold layers, chains or molecules. In a limit that is rich in one of the host's elements, the monolayer sets the other's, and no further compound is considered. A method in which the monolayer is unstable against its elements has no such limits. Heights count from the bent sheet, and nearest atoms are in Å from the defect's middle, with z along the normal. Moments are Hirshfeld's. A small v is a vacancy.", "notes": ["The bottom of this sheet's conduction band is a weakly bound state near the vacuum level, so depths from it are less sure.", "The functionals differ over magnetic metals, and HSE06 suits them least, so formation energies from metallic Cr are less sure, though the levels don't rest on that. In HSE06, r²SCAN+rVV10 and rev-vdW-DF2 that metal has 3.2, 2.4 and 0.7 μB, and a cohesion of 2.8, 3.7 and 4.3 eV an atom.", "Cr_ad(0) is counted, in r²SCAN+rVV10 and the runs that start from it, with another shape. There: One Cr lies 2.63 Å from the sheet's middle plane, in line with a site of N along the normal, with 1 N at 2.61 Å.", "Cr_ad(-1) is counted, in r²SCAN+rVV10 and the runs that start from it, with another shape. There: One Cr lies 3.33 Å from the sheet's middle plane, leaning from its nearest atom, with 1 B at 3.35 Å. No covalent bond's length joins the Cr to the sheet.", "At the charge +2, HSE06 didn't hold a further hole at the defect.", "At the charge -2 the atoms ended in HSE06 as another defect than when neutral, or didn't settle, so the levels and the stable charges leave it out."], "host_values": {"lattice_constants_Å": {"HSE06": [2.495], "r²SCAN+rVV10": [2.499], "rev-vdW-DF2": [2.509]}, "bonds_in_HSE06_Å": {"B–N": [1.44]}, "band_gap_eV": {"HSE06": 5.67, "screened hybrid": 7.72, "r²SCAN+rVV10": 5.21, "rev-vdW-DF2": 4.36, "r²SCAN+rVV10 with spin–orbit coupling": 5.21, "G₀W₀ from r²SCAN, on HSE06's structure": 7.34}, "valence_band_from_the_vacuum_eV": {"HSE06": -6.57, "screened hybrid": -7.85, "r²SCAN+rVV10": -6.04, "rev-vdW-DF2": -5.97, "r²SCAN+rVV10 with spin–orbit coupling": -6.04}, "static_screening_length_in_r²SCAN+rVV10_Å": 8.6, "formation_energy_eV_per_formula_unit": {"HSE06": -2.67, "r²SCAN+rVV10": -2.69, "rev-vdW-DF2": -2.55}}, "formation_energy_when_neutral_eV": {"caution": "Some of these results are doubtful; see the notes after them.", "from bcc Cr": {"HSE06": 2.79, "r²SCAN+rVV10": 3.49, "rev-vdW-DF2": 4.09, "r²SCAN+rVV10 in the large cell": 3.49}, "notes_on_the_results": {"caution": ["At the charge 0, r²SCAN+rVV10 has another shape or spin than HSE06, and rev-vdW-DF2 starts from that."]}}, "energy_released_as_the_free_neutral_atom_joins_the_sheet_eV": {"HSE06": 0.01, "r²SCAN+rVV10": 0.26, "rev-vdW-DF2": 0.25, "r²SCAN+rVV10 in the large cell": 0.26}, "charge_with_the_Fermi_level_at_mid_gap": {"HSE06": "0", "screened hybrid": "0", "r²SCAN+rVV10": "0", "rev-vdW-DF2": "0"}, "charges_stable_within_the_gap": {"HSE06": [1, 0], "screened hybrid": [1, 0, -1]}, "charge_transition_levels": [{"transition": "(+1/0)", "caution": "Some of these results are doubtful; see the notes after them.", "from_the_vacuum_eV": {"HSE06": -4.92, "screened hybrid": -4.97, "r²SCAN+rVV10": -4.95, "rev-vdW-DF2": -5.09, "r²SCAN+rVV10 with spin–orbit coupling": -4.95, "r²SCAN+rVV10 in the large cell": -4.94}, "above_the_valence_band_eV": {"HSE06": 1.65, "screened hybrid": 2.88, "r²SCAN+rVV10": 1.09, "rev-vdW-DF2": 0.88, "r²SCAN+rVV10 with spin–orbit coupling": 1.09, "r²SCAN+rVV10 in the large cell": 1.1}, "below_the_conduction_band_eV": {"HSE06": 4.02, "screened hybrid": 4.84, "r²SCAN+rVV10": 4.11, "rev-vdW-DF2": 3.48, "r²SCAN+rVV10 with spin–orbit coupling": 4.11, "r²SCAN+rVV10 in the large cell": 4.11}, "notes_on_the_results": {"caution": ["At the charge 0, r²SCAN+rVV10 has another shape or spin than HSE06, and rev-vdW-DF2 starts from that."]}}, {"transition": "(0/-1)", "caution": "Some of these results are doubtful; see the notes after them.", "from_the_vacuum_eV": {"HSE06": -0.81, "screened hybrid": -0.77, "r²SCAN+rVV10": -0.78, "rev-vdW-DF2": -1.47, "r²SCAN+rVV10 with spin–orbit coupling": -0.78, "r²SCAN+rVV10 in the large cell": -0.85}, "above_the_valence_band_eV": {"HSE06": 5.76, "screened hybrid": 7.08, "r²SCAN+rVV10": 5.26, "rev-vdW-DF2": 4.5, "r²SCAN+rVV10 with spin–orbit coupling": 5.26, "r²SCAN+rVV10 in the large cell": 5.19}, "below_the_conduction_band_eV": {"HSE06": -0.09, "screened hybrid": 0.64, "r²SCAN+rVV10": -0.05, "rev-vdW-DF2": -0.14, "r²SCAN+rVV10 with spin–orbit coupling": -0.05, "r²SCAN+rVV10 in the large cell": 0.02}, "notes_on_the_results": {"caution": ["In HSE06, the screened hybrid, r²SCAN+rVV10, rev-vdW-DF2, r²SCAN+rVV10 with spin–orbit coupling and r²SCAN+rVV10 in the large cell electrons reach far into the cell's vacuum, so that state may not be bound. At the charge 0, r²SCAN+rVV10 has another shape or spin than HSE06, and rev-vdW-DF2 starts from that. At the charge -1, r²SCAN+rVV10 has another shape or spin than HSE06, and rev-vdW-DF2 starts from that."]}}], "agreement_of_the_methods": "HSE06, r²SCAN+rVV10 and rev-vdW-DF2 agree on the sign of the formation energy from the elements, and span 1.30 eV, or 32% of the largest. HSE06, screened hybrid, r²SCAN+rVV10 and rev-vdW-DF2 agree on its charge at mid-gap. From the vacuum, the 4 functionals' (+1/0) levels span 0.17 eV, or 3% of HSE06's gap. From the vacuum, the 4 functionals' (0/-1) levels span 0.70 eV, or 12% of HSE06's gap.", "states": [{"charge": 1, "method": "HSE06", "net_spin_μB": 5, "structure": "One Cr lies 2.29 Å from the sheet's middle plane, in line with a site of N along the normal, with 1 N at 2.13 Å. The sheet bends by 0.2 Å across the cell.", "largest_moments_μB": ["Cr 4.79"], "Bader_charges_e": ["Cr +0.86"], "one_electron_levels_in_the_gap_eV": {"HSE06": ["2.06: up, empty, 87% on Cr, 8% on N, 5% on B", "4.35 (×2): up, empty, 55% on Cr, 24% on B, 21% on N", "5.60: up, empty, 63% on B, 32% on N, 5% on Cr", "5.63 (×2): up, empty, 65% on B, 27% on N, 8% on Cr", "3.24: down, empty, 78% on Cr, 12% on N, 10% on B", "4.76 (×2): down, empty, 43% on B, 34% on Cr, 22% on N", "5.08: down, empty, 61% on Cr, 29% on B, 10% on N", "5.44 (×2): down, empty, 56% on Cr, 23% on N, 21% on B", "5.52 (×2): down, empty, 60% on Cr, 25% on B, 15% on N"], "r²SCAN+rVV10 with spin–orbit coupling": ["1.18: empty", "3.01: empty", "3.56: empty", "3.59: empty", "3.65 (×2): empty", "4.02: empty", "4.21: empty", "4.25: empty", "4.85: empty", "4.92 (×3): empty", "4.95: empty", "4.98: empty", "5.12 (×2): empty", "5.16 (×2): empty", "5.20: empty"]}, "charge_correction_eV": 1.01, "nearest_atoms": ["Cr 0.00 0.00 2.50", "N 0.00 0.00 0.38", "B -1.28 0.74 0.21", "B 0.00 -1.47 0.21", "B 1.28 0.74 0.21"]}, {"charge": 0, "method": "HSE06", "net_spin_μB": 6, "structure": "One Cr lies 3.93 Å from the sheet's middle plane, leaning from its nearest atom, with 1 B at 3.97 Å. No covalent bond's length joins the Cr to the sheet.", "largest_moments_μB": ["Cr 5.90"], "Bader_charges_e": ["Cr +0.03"], "one_electron_levels_in_the_gap_eV": {"HSE06": ["1.71 (×5): up, filled, 99% on Cr", "2.03: up, filled, 93% on Cr", "5.53 (×2): up, empty, 67% on Cr, 17% on N, 16% on B", "5.61: up, empty, 34% on B, 34% on N, 33% on Cr", "5.07: down, empty, 67% on Cr, 17% on N, 16% on B"], "r²SCAN+rVV10 with spin–orbit coupling": ["1.82: filled", "2.19: filled", "2.24 (×2): filled", "2.25: filled", "2.59: filled", "4.87 (×3): empty"]}, "nearest_atoms": ["Cr 0.00 0.00 3.87", "B 0.52 0.09 -0.06", "N -0.73 -0.63 -0.06", "N 0.52 1.53 -0.05", "N 1.77 -0.63 -0.05", "B -1.98 0.09 -0.06"]}, {"charge": -1, "method": "HSE06", "net_spin_μB": 5, "structure": "One Cr lies 4.16 Å from the sheet's middle plane, in line with a site of B along the normal, with 1 B at 4.16 Å. No covalent bond's length joins the Cr to the sheet.", "largest_moments_μB": ["Cr 5.24"], "Bader_charges_e": ["Cr -0.71"], "one_electron_levels_in_the_gap_eV": {"HSE06": ["3.87 (×5): up, filled, 99% on Cr", "3.91: up, filled, 91% on Cr", "5.18: down, filled, 68% on Cr, 16% on B, 16% on N"], "r²SCAN+rVV10 with spin–orbit coupling": ["0.13 (×4): filled", "3.03: filled", "3.88 (×3): filled", "3.91: filled", "3.95: filled", "4.50: filled", "4.79: empty"]}, "charge_correction_eV": 1.22, "nearest_atoms": ["Cr 0.00 0.00 4.13", "B 0.14 0.08 -0.03", "N -1.11 -0.64 -0.06", "N 0.14 1.52 -0.04", "N 1.39 -0.64 -0.05"]}], "lowest_neutral_shapes_of_the_search": [{"method": "r²SCAN+rVV10, roughly, in the small cell", "above_the_lowest_eV": 0.0, "net_spin_μB": 6, "structure": "One Cr lies 2.66 Å from the sheet's middle plane, in line with a site of N along the normal, with 1 N at 2.64 Å and 2 B at 3.02 Å."}, {"method": "r²SCAN+rVV10, roughly, in the small cell", "above_the_lowest_eV": 0.87, "net_spin_μB": 4, "structure": "One Cr lies 2.31 Å from the sheet's middle plane, in line with a site of N along the normal, with 1 N at 2.19 Å."}], "run_times": ["r²SCAN+rVV10 single point in our DFT code (50 atoms): 9 s on 4 vCPUs (AMD EPYC).", "r²SCAN+rVV10 rough relaxations of the search, up to eight in turn, in our DFT code, 23 runs (51 atoms): 45 to 8,409 s each on 4 vCPUs (AMD EPYC, Intel Xeon).", "relaxations with a learned potential, and not DFT (51 atoms): 9 s on one shared H100.", "relaxations with the learned potential PET-MAD, and not DFT (51 atoms): 129 s on 16 vCPUs (AMD EPYC).", "r²SCAN+rVV10 single point in our DFT code, 5 runs (162 to 163 atoms): 28 to 325 s each on 16 vCPUs (AMD EPYC, Intel Xeon).", "r²SCAN+rVV10 relaxation in our DFT code, 13 runs (163 atoms): 101 to 2,676 s each on 16 vCPUs (AMD EPYC, AMD EPYC 9755, Intel Xeon, Intel Xeon 6975P-C).", "HSE06 single point in our DFT code (162 atoms): 16 s on one H200.", "HSE06 relaxation in our DFT code, 4 runs (163 atoms): 15 to 38 s each on one H200.", "HSE06 relaxation in our DFT code (163 atoms): 4,263 s on 16 vCPUs (AMD EPYC).", "HSE06 relaxation in our DFT code, 4 runs (163 atoms): 42 to 58 s each on one H100.", "HSE06 search for a lower electronic state in our DFT code, 2 runs (163 atoms): 42 to 45 s each on one H100.", "r²SCAN+rVV10 search for a lower electronic state in our DFT code, 3 runs (163 atoms): 176 to 1,304 s each on 16 vCPUs (AMD EPYC, Intel Xeon).", "screened hybrid single point in our DFT code (162 atoms): 33 s on one H200.", "screened hybrid single point with a search for a lower electronic state in our DFT code (163 atoms): 91 s on one H100.", "rev-vdW-DF2 single point in our DFT code (162 atoms): 27 s on 16 vCPUs (AMD EPYC).", "rev-vdW-DF2 relaxation with a search for a lower electronic state in our DFT code, 3 runs (163 atoms): 389 to 938 s each on 16 vCPUs (AMD EPYC, Intel Xeon).", "r²SCAN+rVV10 spin–orbit single point in our DFT code (162 atoms): 14 s on one H200.", "r²SCAN+rVV10 spin–orbit single point with a search for a lower electronic state in our DFT code (163 atoms): 26 s on one H100.", "r²SCAN+rVV10 single point in our DFT code (288 atoms): 11 s on one H200.", "r²SCAN+rVV10 relaxation in our DFT code (289 atoms): 28 s on one H100.", "screened hybrid single point with a search for a lower electronic state in our DFT code, 2 runs (163 atoms): 1,706 to 3,133 s each on 32 vCPUs (AMD EPYC).", "r²SCAN+rVV10 spin–orbit single point with a search for a lower electronic state in our DFT code (163 atoms): 700 s on 32 vCPUs (Intel Xeon).", "r²SCAN+rVV10 relaxation in our DFT code, 2 runs (289 atoms): 343 to 890 s each on 32 vCPUs (AMD EPYC, Intel Xeon).", "HSE06 search for a lower electronic state in our DFT code (163 atoms): 1,550 s on 32 vCPUs (AMD EPYC).", "r²SCAN+rVV10 spin–orbit single point with a search for a lower electronic state in our DFT code, in which at least one calculation stopped for want of memory (163 atoms): 2,822 s on 32 vCPUs (Intel Xeon).", "r²SCAN+rVV10 spin–orbit single point with a search for a lower electronic state in our DFT code (163 atoms): 554 s on 60 vCPUs (AMD EPYC)."]}